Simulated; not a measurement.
{"formula": "DyPtGa", "space_group": "Pnma", "property": "electric field gradients and quadrupole couplings", "method": {"name": "r²SCAN", "program": "our DFT code", "known_error": "These runs use's own PAW data, which differ from the ground state's."}, "notes": ["The gradients are for atoms at rest. Vzz is the tensor's principal value of largest size. A coupling is the size of eQVzz/h, for the isotope's tabulated quadrupole moment Q (Stone, IAEA, INDC(NDS)-0833, 2021).", "Spin–orbit coupling is left out, which can move the gradients at and beside Pt. In our tests it moved some heavy elements' by next to nothing, and Bi's in Bi₂Se₃ by over half.", "We haven't compared a gradient at Pt with measurement, so the known error doesn't cover it.", "In our tests on five metals of lanthanides with 4f in the core, each relaxed in both codes, our DFT code's and VASP's gradients at atoms other than the lanthanide and Pt differed by up to a quarter, and small ones and their asymmetries by more.", "Any hyperfine field from the 4f moments of Dy is left out.", "The remaining notes are on the crystal's structure and ground state.", "Dy is calculated as trivalent, with its 4f electrons held in the core, so their moment and levels are left out. Its PAW file is pslibrary's, regenerated with an added f projector that was set by agreement with VASP.", "The ground state's values with spin–orbit coupling are our DFT code's without it, plus the changes that VASP finds in r²SCAN, since our DFT code can't add it with our PAW files that hold 4f electrons in the core."], "caution": "Some of these results are doubtful; see the notes after them.", "structure": {"cell": {"a": 6.883, "b": 4.413, "c": 7.612}, "sites": [["Dy", "4c", 0.014, 0.25, 0.2002], ["Pt", "4c", 0.2783, 0.25, 0.9043], ["Ga", "4c", 0.1749, 0.25, 0.577]], "relaxed_in": "r²SCAN", "starting_structure": "a calculated one from the Materials Project"}, "values": {"sites": {"Dy": {"Vzz_1e21_V_per_m2": null}, "Pt": {"Vzz_1e21_V_per_m2": 29.3, "asymmetry": 0.31, "Vzz_axis": "at 86° to its shortest bond (to Ga)"}, "Ga": {"Vzz_1e21_V_per_m2": 8.17, "asymmetry": 0.14, "isotope": "69Ga", "quadrupole_coupling_size_MHz": 33.8, "highest_NQR_line_MHz": 16.9}}}, "ground_state": {"method": "r²SCAN", "program": "our DFT code", "energy_above_hull_meV_per_atom": 0, "magnetic_order_without_4f_moments": "none"}, "notes_on_the_results": {"notes": ["In 10²¹ V/m², Vzz comes out as +5.41 (asymmetry 0.23) at Dy. That isn't given as a value, since the 4f electrons are frozen as a round shell, which leaves out their own gradient.", "By Löwdin's projections in our DFT code, Pt's d orbitals hold 8.95 electrons, and dxy + dx²−y² − (dxz + dyz)/2 − dz² is −0.03, with z along the axis of Vzz. These counts move charge from anions to cations, so they compare only between sites with like neighbours, and to about 0.03 electron. A positive imbalance makes Vzz more positive, but uneven p orbitals, which aren't counted, often outweigh it.", "The gradient at Pt is what is left of large parts that cancel.", "At Ga, a coarser mesh of k-points may change the gradient by up to a quarter, or by 0.04 × 10²¹ V/m² where it is small.", "The remaining notes are on the crystal's structure and ground state.", "Learned potentials relaxed some other structures of this formula and put them higher, and DFT didn't calculate them, so one may still be lower."]}, "run_times": {"this_property": ["Our DFT code, r²SCAN single point with electric field gradients (12 atoms, 840 k-points): 2.1 min on 4 vCPUs (Intel Xeon).", "Our DFT code, r²SCAN single point with electric field gradients on a coarser k-mesh as a check (12 atoms, 400 k-points): 31 s on 4 vCPUs (Intel Xeon).", "Our DFT code, r²SCAN single point (12 atoms, 400 k-points): 17 s on 16 vCPUs (AMD EPYC).", "Together these used 15 vCPU-minutes."]}}